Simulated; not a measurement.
{"formula": "PtAg4", "space_group": "R-3m", "property": "plasma frequency and Fermi velocity", "method": {"name": "r²SCAN", "program": "The DFT code and BoltzTraP2 26.3.1", "known_error": "In our tests on 28 metals, its plasma frequencies missed the measured ones by 13% in the median and were mostly too high, most of all in the magnets Fe and FeSn, at 1.7 and 2.6 times the measured."}, "notes": ["BoltzTraP2 interpolated the bands from 765 irreducible k-points. The sums over the Fermi surface are at 300 K, without spin–orbit coupling. The plasma frequency is Drude's, unscreened. All electrons are taken to have one mean free path λ, which isn't calculated. Correlations that make electrons heavier are left out."], "structure": {"cell": {"a": 2.847, "c": 35.611}, "sites": [["Pt", "3a", 0, 0, 0], ["Ag", "6c", 0, 0, 0.2006], ["Ag", "6c", 0, 0, 0.399]], "relaxed_in": "r²SCAN", "starting_structure": "a calculated one from the Alexandria database"}, "values": {"plasma_frequency_eV": 7.51, "rms_fermi_velocity_1e5_m_per_s": 10.8, "resistivity_times_mean_free_path_1e-16_ohm_m2": 9.62, "lowest_plasma_frequency_eV": 6.16, "highest_plasma_frequency_eV": 8.1, "resistivity_times_mean_free_path_along_best_axis_1e-16_ohm_m2": 8.15, "resistivity_times_mean_free_path_along_worst_axis_1e-16_ohm_m2": 15.0}, "ground_state": {"method": "r²SCAN", "program": "dft", "energy_above_hull_meV_per_atom": 7, "magnetic_order": "none"}, "notes_on_the_results": {"notes": ["The plasma frequency is 8.10 eV in the ab plane and 6.16 along c, with a root mean square of 7.51. On their own k-mesh, these sums have 0.31 states per eV and atom at the Fermi level.", "The resistivity times λ is 8.15 × 10⁻¹⁶ Ω m² in the ab plane and 15.0 along c, with a harmonic mean of 9.62."]}, "run_times": {"this_property": ["r²SCAN single point with band energies, 4 runs (5 atoms, 675 k-points): from 11 s (bands at 111 k-points) to 22 s (bands at 320 k-points) on 4 vCPUs (AMD EPYC), summing to 70 s.", "r²SCAN single point with band energies (5 atoms, 675 k-points, bands at 765 k-points): 8 s on 16 vCPUs (AMD EPYC).", "BoltzTraP2, band interpolation and Boltzmann transport, 3 runs (5 atoms, 6 bands): from 10 s (111 irreducible k-points) to 13 s (765 irreducible k-points) on 4 vCPUs (Intel Xeon), summing to 36 s.", "Together these used 9.2 vCPU-minutes."]}}